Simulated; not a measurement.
{"formula": "Na3VB6O13", "space_group": "P2_12_12_1", "property": "formation and cohesive energy", "units": {"formation energy": "eV per atom", "cohesive energy": "eV per atom"}, "notes": ["These energies are for 0 K, without zero-point motion, and without spin–orbit coupling unless their method names it.", "The starting structure is a measured one from the Crystallography Open Database, with 92 atoms in the primitive cell.", "The ground states with a U are in PBE+U (U = 2.4 eV on V).", "A method without structure_from relaxed the crystal itself. Its time sums all of its runs on this crystal, with any search of magnetic orders. A method with structure_from starts from that ground state, whose runs its time leaves out, and so does one with relaxed_again_from, which then relaxes the crystal by its own method. Runs on elements and free atoms, which many crystals share, are mostly left out too. Machines differ, so like runs' times can differ severalfold. K-points are counted before symmetry."], "caution": "Some of these results are doubtful; see the notes after them.", "calculated": {"the local density approximation": [{"method": "LDA", "program": "our DFT code", "notes": ["Its PAW files were made for PBE, and in tests two programs' LDA formation energies typically differed by 0.01 eV per atom, and by 0.02 in oxides."], "values": {"formation energy": -2.652}, "vCPU_hours": 1.8, "longest_run": "Our DFT code, LDA single point (92 atoms, 54 k-points): 2.2 min on 16 vCPUs (Intel Xeon)"}], "GGAs": [{"method": "BLYP", "program": "our DFT code", "caution": "Some of these results are doubtful; see the notes after them.", "values": {"formation energy": -2.495}, "vCPU_hours": 1.4, "longest_run": "Our DFT code, BLYP single point with band energies (92 atoms, 12 k-points, bands at 4 k-points): 85 s on 16 vCPUs (Intel Xeon)"}, {"method": "PBE", "program": "VASP 6.6.1", "caution": "Some of these results are doubtful; see the notes after them.", "values": {"formation energy": -2.373}}, {"method": "PBE", "program": "our DFT code", "caution": "Some of these results are doubtful; see the notes after them.", "values": {"formation energy": -2.374}, "vCPU_hours": 2.2, "longest_run": "Our DFT code, PBE relaxation (92 atoms, 12 k-points, 8 steps): 2.5 min on 16 vCPUs (Intel Xeon)"}, {"method": "PBEsol", "program": "our DFT code", "values": {"formation energy": -2.427}, "vCPU_hours": 1.9, "longest_run": "Our DFT code, PBEsol relaxation (92 atoms, 8 k-points, 8 steps): 1.9 min on 16 vCPUs (Intel Xeon)"}, {"method": "PBEsol", "program": "VASP 6.6.1", "values": {"formation energy": -2.428}}, {"method": "revPBE", "program": "our DFT code", "caution": "Some of these results are doubtful; see the notes after them.", "values": {"formation energy": -2.263}, "vCPU_hours": 2.2, "longest_run": "Our DFT code, revPBE single point with band energies (92 atoms, 12 k-points, bands at 28 k-points): 3.1 min on 16 vCPUs (Intel Xeon)"}, {"method": "RPBE", "program": "our DFT code", "caution": "Some of these results are doubtful; see the notes after them.", "values": {"formation energy": -2.259}, "vCPU_hours": 2.3, "longest_run": "Our DFT code, RPBE single point (92 atoms, 54 k-points): 3.4 min on 16 vCPUs (Intel Xeon)"}], "GGAs with dispersion forces": [{"method": "BEEF-vdW", "program": "VASP 6.6.1", "caution": "Some of these results are doubtful; see the notes after them.", "values": {"formation energy": -2.374}}, {"method": "optB86b-vdW", "program": "VASP 6.6.1", "values": {"formation energy": -2.493}}, {"method": "optB88-vdW", "program": "VASP 6.6.1", "values": {"formation energy": -2.568}}, {"method": "PBE+D3", "program": "our DFT code", "values": {"formation energy": -2.394}, "vCPU_hours": 1.8, "longest_run": "Our DFT code, PBE+D3 single point (92 atoms, 12 k-points, spin-polarised): 2.4 min on 16 vCPUs (Intel Xeon)"}, {"method": "rev-vdW-DF2", "program": "VASP 6.6.1", "values": {"formation energy": -2.485}}, {"method": "revPBE+D3", "program": "our DFT code", "values": {"formation energy": -2.302}, "vCPU_hours": 2.5, "longest_run": "Our DFT code, revPBE+D3 single point (92 atoms, 54 k-points): 3.1 min on 16 vCPUs (Intel Xeon)"}, {"method": "rVV10", "program": "VASP 6.6.1", "values": {"formation energy": -2.489}}, {"method": "vdW-DF-cx", "program": "VASP 6.6.1", "values": {"formation energy": -2.442}}, {"method": "vdW-DF2", "program": "VASP 6.6.1", "values": {"formation energy": -2.593}}, {"method": "vdW-DF3-opt2", "program": "VASP 6.6.1", "values": {"formation energy": -2.511}}], "meta-GGAs": [{"method": "LAK", "program": "VASP 6.6.1", "values": {"formation energy": -2.539}, "notes_on_the_results": {"notes": ["Its formation energy is from bcc Na (space group Im-3m), bcc V (space group Im-3m, antiferromagnetic in LAK, unlike the real metal), α-rhombohedral B (space group R-3m) and O₂ molecules."]}}, {"method": "MS2", "program": "VASP 6.6.1", "values": {"formation energy": -2.419}}, {"method": "revTPSS", "program": "VASP 6.6.1", "notes": ["In our tests this functional took one or more elements, which it isn't run on, to energies that seem too low by over 0.1 eV per atom. A compound could do the same."], "values": {"formation energy": -2.355}}, {"method": "r²SCAN", "program": "our DFT code", "values": {"formation energy": -2.549, "cohesive energy": 6.11}, "vCPU_hours": 1.4, "longest_run": "Our DFT code, r²SCAN single point with band energies (92 atoms, 12 k-points, bands at 45 k-points): 73 s on 16 vCPUs (AMD EPYC)"}, {"method": "r²SCAN", "program": "VASP 6.6.1", "values": {"formation energy": -2.548, "cohesive energy": 6.08}}, {"method": "r²SCAN+D3", "program": "our DFT code", "values": {"formation energy": -2.564}, "vCPU_hours": 2.1, "longest_run": "Our DFT code, r²SCAN+D3 single point (92 atoms, 12 k-points, spin-polarised): 2.0 min on 16 vCPUs (Intel Xeon)"}, {"method": "r²SCAN+D4", "program": "our DFT code", "values": {"formation energy": -2.569}, "vCPU_hours": 2.2, "longest_run": "Our DFT code, r²SCAN+D4 single point (92 atoms, 12 k-points, spin-polarised): 2.9 min on 16 vCPUs (Intel Xeon)"}, {"method": "r²SCAN+rVV10", "program": "our DFT code", "values": {"formation energy": -2.578, "cohesive energy": 6.19}, "vCPU_hours": 1.8, "longest_run": "Our DFT code, r²SCAN+rVV10 single point (92 atoms, 12 k-points, spin-polarised): 94 s on 16 vCPUs (Intel Xeon)"}, {"method": "SCAN", "program": "VASP 6.6.1", "values": {"formation energy": -2.578}, "notes_on_the_results": {"notes": ["Its formation energy is from bcc Na (space group Im-3m), bcc V (space group Im-3m, ferromagnetic in SCAN, unlike the real metal), α-rhombohedral B (space group R-3m) and O₂ molecules."]}}], "functionals with a Hubbard U": [{"method": "PBE+U", "program": "our DFT code", "is_fitted_to_such_measurements": true, "notes": ["The reference energies of O₂, F₂, Cl₂ and each metal with a U, and most values of U, were fitted to measured formation enthalpies, which may have included this crystal's."], "caution": "Some of these results are doubtful; see the notes after them.", "values": {"formation energy": -2.616}, "vCPU_hours": 3.4, "longest_run": "Our DFT code, PBE+U single point with band energies (92 atoms, 54 k-points, bands at 28 k-points): 5.8 min on 16 vCPUs (Intel Xeon)"}], "hybrid functionals": [{"method": "B3LYP", "program": "our DFT code", "caution": "Some of these results are doubtful; see the notes after them.", "values": {"formation energy": -2.604}, "vCPU_hours": 3.3, "longest_run": "Our DFT code, B3LYP relaxation (92 atoms, 4 k-points, 9 steps): 1.8 min on 32 vCPUs (AMD EPYC)"}, {"method": "HSE06", "program": "our DFT code", "caution": "Some of these results are doubtful; see the notes after them.", "values": {"formation energy": -2.468}, "vCPU_hours": 3.8, "longest_run": "Our DFT code, r²SCAN single point with band energies (92 atoms, 12 k-points, bands at 45 k-points): 2.9 min on 16 vCPUs (Intel Xeon)", "notes_on_the_results": {"notes": ["Its formation energy is from bcc Na (space group Im-3m), bcc V (space group Im-3m, ferromagnetic in the lowest state that our search found in HSE06, unlike the real metal; the moments lower it by about 35 meV per atom), α-rhombohedral B (space group R-3m) and O₂ molecules."]}}, {"method": "HSE06+D3", "program": "our DFT code", "values": {"formation energy": -2.482}, "vCPU_hours": 4.1, "longest_run": "Our DFT code, r²SCAN+rVV10 single point (92 atoms, 54 k-points): 3.0 min on 16 vCPUs (Intel Xeon)", "notes_on_the_results": {"notes": ["Its formation energy is from bcc Na (space group Im-3m), bcc V (space group Im-3m, ferromagnetic in the lowest state that our search found in HSE06+D3, unlike the real metal; the moments lower it by about 35 meV per atom), α-rhombohedral B (space group R-3m) and O₂ molecules."]}}, {"method": "HSEsol", "program": "our DFT code", "values": {"formation energy": -2.523}, "vCPU_hours": 25, "longest_run": "Our DFT code, HSEsol relaxation (92 atoms, 4 k-points, 11 steps): 33 min on 32 vCPUs (Intel Xeon)", "notes_on_the_results": {"notes": ["Its formation energy is from bcc Na (space group Im-3m), bcc V (space group Im-3m, ferromagnetic in the lowest state that our search found in HSEsol, unlike the real metal), α-rhombohedral B (space group R-3m) and O₂ molecules."]}}, {"method": "PBE0", "program": "our DFT code", "caution": "Some of these results are doubtful; see the notes after them.", "values": {}, "vCPU_hours": 4.1, "longest_run": "Our DFT code, r²SCAN single point (92 atoms, 54 k-points): 2.8 min on 16 vCPUs (Intel Xeon)"}, {"method": "r²SCAN0", "program": "our DFT code", "values": {}, "vCPU_hours": 3.8, "longest_run": "Our DFT code, r²SCAN0 relaxation (92 atoms, 4 k-points, 8 steps): 2.4 min on 32 vCPUs (AMD EPYC)"}, {"method": "r²SCANh", "program": "our DFT code", "values": {"formation energy": -2.568}, "vCPU_hours": 4.8, "longest_run": "Our DFT code, r²SCAN single point with band energies (92 atoms, 12 k-points, bands at 45 k-points): 4.2 min on 16 vCPUs (Intel Xeon)"}]}, "without_a_value": [{"methods": ["AM05 in VASP"], "why": "It ran, and gave no value of this that we count. Its report says: Elemental O couldn't be calculated in AM05, so there is no formation energy."}, {"methods": ["r²SCAN in ABINIT"], "why": "It gave no result. Our own script stopped ABINIT's run of band energies, because its log had been silent for 30 minutes. But ABINIT logs only the first k-point of such a run, so it was probably still working. That is listed as an error, though the stop was ours."}, {"methods": ["r²SCAN-L in VASP"], "why": "Our set-up doesn't run it."}, {"methods": ["OFR2 in VASP"], "why": "Our set-up doesn't run it."}], "notes_on_the_results": {"notes_on_several_methods": [{"methods": ["BLYP", "PBE", "revPBE", "RPBE", "BEEF-vdW", "PBE+U", "B3LYP", "HSE06", "PBE0"], "note": "Its relaxation moved far from the starting structure, so its bonding may differ from the real crystal's."}]}}